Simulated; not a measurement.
{"material": "amorphous SiO₂/largely crystalline HfO₂ with an oxide layer of 75% Gd and 25% In", "family": "dipole layers between amorphous silica and largely crystalline hafnia", "design": {"dopant": "Gd", "codopant": "In", "share": 25}, "added_cations_1e14_per_cm2": {"Gd": 5.44, "In": 1.81}, "method": "Learned potentials made this structure. NEP89 quenched the two films, and PET-MAD relaxed them, and then, with every mass set to 25 u, melted the middle of the stack at 5000 K, held it at 3200 K for 4.5 ps, cooled it to 1400 K in 9 ps and then to 100 K, and relaxed it. r²SCAN in VASP at 420 eV (PAW, Γ point, dipole correction) then relaxed it for up to 12 steps, towards 0.12 eV/Å. Atoms tagged 0 stayed where the potentials put them, and those tagged 2 moved as one body. A threshold shift is the vacuum step of a blank, which is the same stack with a layer of HfO₂, less this stack's. The learned potential is poor for open 4f shells, so it melted Y in place of Gd, and only the DFT relaxation tells the two apart. There Gd is trivalent, with its 4f electrons held in the core, so their levels are left out of the gap. Our DFT code has no PAW file of Eu, Gd or Yb with 4f in the core, so VASP calculated these cells. The undoped ones are our DFT code's.", "check_against_measurements": "This method missed its check: for six elements, differences between mean shifts were 0.32 V off, where 0.25 was allowed and predicting no change gives 0.44. That supports a large change's direction, and not its size. The other quantities are unchecked. Measured with Gd alone, in other stacks: about −0.35 V from a cap of unknown dose, though +0.11 V without the gate's silicon overlayer (Caraveo-Frescas et al., Applied Physics Letters, 2012). No measured shift was compared for In.", "limits": "There is no silicon channel, gate metal or fixed charge, and the layer was put at the interface by hand. The potentials have no explicit long-range electrostatics. PET-MAD's energies favour large dipoles more than r²SCAN's do, so it probably exaggerates differences between layers. The slab's free faces can set its gap. The melt's height is fixed by an assumed volume for each oxide, which the added thickness mostly repeats.", "note": "This is one small glass. Its step scatters from glass to glass by 0.6 to 1.2 V, depending on the layer, so only the mean of many is a prediction. A state's shares are of its weight inside VASP's PAW spheres, and another division would give other shares.", "zero_of_the_shifts": "The blank only adds HfO₂ to HfO₂, which should shift nothing, yet its vacuum step lies 0.26 ± 0.05 V from that of the stack with no layer, for an unknown cause. So the zero of these shifts is unsure by about that much, and those from the blank were mostly more negative than the measured ones.", "threshold_shift_of_all_cells_V": {"mean": -0.324, "standard_error": 0.075, "cells": 127, "mean_from_the_stack_with_no_layer": -0.064}, "r2SCAN": {"vacuum_step_hafnia_less_silica_eV": -1.016, "slab_gap_eV": 3.969, "highest_filled_state_shares": {"O": 0.92, "Si": 0.0, "Hf": 0.04, "Gd": 0.04, "In": 0.0}, "lowest_empty_state_shares": {"O": 0.38, "Si": 0.02, "Hf": 0.11, "Gd": 0.08, "In": 0.41}, "threshold_shift_V": -0.987, "largest_force_left_eV_per_angstrom": 0.102, "dopants": {"Gd": {"effective_coordination_number": 5.37, "oxygen_bond_angstrom": 2.297, "share_of_its_oxygens_on_Si": 0.56, "share_of_its_oxygens_on_Hf": 0.44}, "In": {"effective_coordination_number": 5.16, "oxygen_bond_angstrom": 2.158, "share_of_its_oxygens_on_Si": 0.2, "share_of_its_oxygens_on_Hf": 0.6}}, "Si_O_Si_bridges": 42, "oxygens_on_one_Si": 12, "O_O_bonds": 0}, "structure_from_the_learned_potentials": {"cell_angstrom": [10.5, 10.5, 30.0], "elements": "O O Si O Si Si Si O O O O Si O O O O O O O Si O Si O Si O Si Si O O Si O Si O O O O O Si O O Si O Si Si O O Si O O O O Si Si O O O Si O Si O O O O O O O O Si O Si Si O Hf O O Hf O Hf O O Hf O Hf O O O O O Hf Hf O O Hf O O O O Hf O O Hf O O O O O O O Hf Hf O O O O Hf O Hf O Hf Hf O O Hf Hf Hf O O Hf O O Hf O Hf O O O O Hf O Hf O O O O O O O O Gd Gd O In O O O Gd Gd O Gd Gd O In O O", "tags": "01110001101101101001010101101101101111000100010111111011000110001001110122111111122221211221121121211211112212212122222112221121222221112211212111111111111111111111", "positions_angstrom": [[1.367, 3.552, 9.365], [0.93, 3.064, 11.917], [6.861, 4.891, 9.909], [1.366, 1.136, 13.759], [2.68, 0.043, 7.57], [1.785, 3.06, 7.868], [7.221, 2.867, 6.253], [10.062, 2.647, 15.098], [9.141, 10.455, 11.07], [1.906, 1.447, 7.802], [5.546, 7.451, 12.875], [5.27, 8.907, 12.136], [5.672, 4.278, 8.957], [8.311, 0.21, 17.267], [6.785, 9.176, 11.642], [3.459, 10.0, 8.916], [4.751, 10.034, 13.083], [0.466, 3.497, 6.943], [2.461, 7.602, 8.895], [9.679, 5.688, 12.552], [6.526, 1.433, 5.852], [3.373, 4.788, 15.409], [8.234, 2.994, 7.606], [7.571, 10.298, 10.786], [9.153, 5.465, 6.876], [6.735, 6.306, 12.516], [8.707, 3.154, 14.217], [6.089, 9.77, 7.086], [6.844, 1.206, 11.015], [4.277, 2.665, 13.451], [8.081, 5.749, 9.194], [0.151, 9.884, 11.12], [10.266, 5.114, 11.138], [5.876, 3.805, 6.466], [9.856, 0.04, 15.046], [2.417, 5.212, 11.262], [6.141, 5.849, 11.045], [1.182, 4.284, 10.845], [10.291, 7.312, 8.189], [7.688, 7.738, 7.664], [4.943, 3.433, 7.777], [1.558, 1.164, 16.283], [8.811, 6.591, 7.996], [9.366, 3.856, 6.723], [3.839, 0.305, 6.422], [4.079, 8.424, 11.046], [5.399, 0.698, 6.818], [1.284, 0.539, 11.265], [0.406, 6.515, 13.24], [8.338, 6.603, 12.303], [3.081, 6.334, 15.115], [0.934, 8.031, 13.54], [7.056, 2.532, 11.885], [5.242, 8.067, 8.876], [7.472, 3.713, 10.85], [9.266, 4.606, 13.712], [3.756, 8.474, 9.447], [8.5, 3.417, 5.334], [6.584, 8.789, 8.254], [3.289, 2.036, 12.307], [6.513, 5.391, 13.784], [1.533, 9.385, 7.273], [3.312, 3.668, 7.566], [7.314, 9.8, 9.302], [8.586, 4.372, 17.211], [0.505, 9.265, 9.666], [5.182, 1.82, 8.009], [0.422, 1.183, 15.135], [5.705, 2.83, 12.72], [1.704, 1.718, 12.274], [1.046, 8.33, 8.452], [0.142, 8.946, 12.446], [8.398, 9.605, 23.132], [4.9, 0.54, 24.659], [8.048, 6.777, 20.459], [1.462, 0.009, 19.239], [1.29, 9.309, 20.845], [4.882, 5.303, 18.944], [8.385, 9.309, 21.064], [1.537, 6.843, 20.623], [10.37, 2.792, 20.416], [10.146, 5.473, 22.85], [1.394, 4.354, 23.136], [3.148, 0.217, 22.847], [3.146, 5.464, 22.841], [1.11, 9.136, 17.696], [10.148, 0.222, 22.839], [1.446, 4.127, 20.972], [1.511, 5.385, 19.152], [6.648, 6.94, 24.232], [1.396, 0.539, 24.66], [4.94, 6.793, 20.41], [2.284, 7.739, 16.788], [1.393, 2.981, 24.61], [3.77, 4.222, 13.854], [4.612, 4.481, 16.428], [4.893, 2.982, 24.614], [6.547, 8.044, 20.604], [3.146, 2.938, 22.654], [5.267, 1.208, 17.491], [6.565, 2.948, 20.534], [8.395, 5.792, 24.666], [0.993, 6.038, 17.241], [3.205, 4.003, 18.871], [10.092, 5.913, 19.519], [10.063, 0.95, 19.419], [10.146, 8.195, 22.653], [6.647, 8.194, 22.649], [4.928, 0.178, 19.191], [10.148, 6.943, 24.238], [4.897, 5.791, 24.655], [4.866, 9.343, 21.071], [10.148, 2.946, 22.652], [8.474, 3.608, 20.89], [3.148, 6.937, 24.229], [3.147, 8.19, 22.645], [10.149, 1.689, 24.234], [6.649, 0.221, 22.842], [6.648, 1.687, 24.237], [3.142, 2.721, 20.521], [7.212, 1.384, 19.487], [8.398, 0.539, 24.66], [1.397, 9.604, 23.131], [3.148, 1.687, 24.238], [10.021, 7.652, 20.567], [4.878, 4.193, 20.944], [8.397, 8.234, 24.605], [3.224, 7.972, 20.473], [4.896, 8.232, 24.603], [8.399, 2.981, 24.608], [4.897, 4.349, 23.135], [6.648, 5.468, 22.844], [8.398, 4.356, 23.137], [8.419, 7.062, 16.362], [6.215, 3.741, 18.726], [6.498, 9.305, 19.045], [1.399, 8.233, 24.604], [4.898, 9.603, 23.131], [4.88, 1.609, 20.626], [8.399, 10.284, 19.194], [1.399, 5.792, 24.661], [3.006, 1.324, 18.874], [6.642, 2.942, 22.656], [1.497, 1.574, 20.816], [3.328, 9.384, 19.073], [0.492, 3.538, 18.634], [6.298, 6.269, 17.945], [0.867, 8.28, 15.145], [3.45, 6.315, 12.763], [6.933, 5.408, 15.906], [3.626, 8.954, 16.138], [8.412, 6.231, 18.337], [2.5, 8.223, 13.201], [4.127, 1.803, 14.803], [3.157, 6.689, 18.54], [3.221, 10.172, 14.522], [7.227, 2.148, 17.254], [2.108, 3.898, 15.899], [9.598, 8.932, 16.482], [3.389, 2.341, 16.962], [9.418, 8.514, 18.82], [0.103, 4.23, 16.648], [7.478, 3.179, 15.247], [8.313, 2.303, 12.904]]}, "structure_after_r2SCAN": {"cell_angstrom": [10.5, 10.5, 30.0], "elements": "O O Si O Si Si Si O O O O Si O O O O O O O Si O Si O Si O Si Si O O Si O Si O O O O O Si O O Si O Si Si O O Si O O O O Si Si O O O Si O Si O O O O O O O O Si O Si Si O Hf O O Hf O Hf O O Hf O Hf O O O O O Hf Hf O O Hf O O O O Hf O O Hf O O O O O O O Hf Hf O O O O Hf O Hf O Hf Hf O O Hf Hf Hf O O Hf O O Hf O Hf O O O O Hf O Hf O O O O O O O O Gd Gd O In O O O Gd Gd O Gd Gd O In O O", "tags": "01110001101101101001010101101101101111000100010111111011000110001001110122111111122221211221121121211211112212212122222112221121222221112211212111111111111111111111", "positions_angstrom": [[1.367, 3.552, 9.365], [0.946, 3.072, 11.924], [6.844, 4.92, 9.901], [1.322, 1.09, 13.7], [2.68, 0.043, 7.57], [1.785, 3.06, 7.868], [7.221, 2.867, 6.253], [9.988, 2.528, 15.03], [9.14, 10.446, 11.077], [1.906, 1.447, 7.802], [5.592, 7.498, 12.865], [5.273, 8.94, 12.132], [5.672, 4.278, 8.957], [8.254, 0.014, 17.172], [6.784, 9.242, 11.655], [3.459, 10.0, 8.916], [4.722, 10.036, 13.094], [0.466, 3.497, 6.943], [2.461, 7.602, 8.895], [9.644, 5.631, 12.532], [6.526, 1.433, 5.852], [3.287, 4.678, 15.372], [8.234, 2.994, 7.606], [7.575, 10.325, 10.77], [9.153, 5.465, 6.876], [6.704, 6.309, 12.483], [8.661, 3.07, 14.151], [6.089, 9.77, 7.086], [6.847, 1.244, 10.896], [4.262, 2.568, 13.424], [8.081, 5.749, 9.194], [0.15, 9.881, 11.109], [10.243, 5.083, 11.114], [5.876, 3.805, 6.466], [9.788, -0.08, 14.909], [2.415, 5.214, 11.222], [6.101, 5.908, 10.995], [1.176, 4.281, 10.838], [10.291, 7.312, 8.189], [7.688, 7.738, 7.664], [4.943, 3.433, 7.777], [1.476, 1.013, 16.205], [8.811, 6.591, 7.996], [9.366, 3.856, 6.723], [3.839, 0.305, 6.422], [4.1, 8.452, 11.035], [5.399, 0.698, 6.818], [1.26, 0.556, 11.206], [0.347, 6.462, 13.233], [8.309, 6.56, 12.302], [3.017, 6.228, 15.086], [0.966, 7.946, 13.476], [7.031, 2.523, 11.836], [5.242, 8.067, 8.876], [7.437, 3.766, 10.875], [9.211, 4.536, 13.675], [3.756, 8.474, 9.447], [8.5, 3.417, 5.334], [6.584, 8.789, 8.254], [3.281, 1.975, 12.259], [6.347, 5.338, 13.678], [1.533, 9.385, 7.273], [3.312, 3.668, 7.566], [7.314, 9.8, 9.302], [8.508, 4.217, 17.125], [0.505, 9.265, 9.666], [5.182, 1.82, 8.009], [0.348, 1.065, 15.046], [5.684, 2.753, 12.687], [1.691, 1.7, 12.241], [1.046, 8.33, 8.452], [0.201, 8.901, 12.397], [8.326, 9.385, 23.005], [4.828, 0.321, 24.532], [8.0, 6.595, 20.406], [1.388, -0.17, 19.178], [1.226, 9.11, 20.754], [4.811, 5.112, 18.881], [8.311, 9.117, 20.946], [1.469, 6.654, 20.523], [10.294, 2.594, 20.304], [10.074, 5.253, 22.723], [1.322, 4.134, 23.009], [3.076, -0.003, 22.72], [3.075, 5.244, 22.714], [1.042, 8.985, 17.628], [10.076, 0.002, 22.712], [1.371, 3.924, 20.861], [1.442, 5.2, 19.077], [6.576, 6.72, 24.105], [1.324, 0.319, 24.533], [4.857, 6.595, 20.348], [2.255, 7.605, 16.776], [1.322, 2.761, 24.483], [3.734, 4.112, 13.838], [4.512, 4.387, 16.42], [4.821, 2.763, 24.487], [6.473, 7.823, 20.484], [3.074, 2.719, 22.527], [5.18, 0.989, 17.41], [6.491, 2.735, 20.414], [8.323, 5.573, 24.539], [0.918, 5.93, 17.187], [3.127, 3.818, 18.802], [10.03, 5.707, 19.447], [9.977, 0.754, 19.341], [10.075, 7.976, 22.526], [6.575, 7.974, 22.522], [4.857, -0.035, 19.107], [10.076, 6.723, 24.111], [4.825, 5.571, 24.528], [4.806, 9.139, 20.95], [10.076, 2.726, 22.525], [8.4, 3.387, 20.767], [3.076, 6.718, 24.102], [3.075, 7.97, 22.518], [10.077, 1.469, 24.107], [6.577, 0.002, 22.715], [6.576, 1.467, 24.11], [3.07, 2.516, 20.43], [7.133, 1.171, 19.384], [8.327, 0.32, 24.533], [1.325, 9.384, 23.004], [3.076, 1.468, 24.111], [9.95, 7.457, 20.474], [4.814, 3.988, 20.834], [8.325, 8.015, 24.478], [3.154, 7.771, 20.38], [4.825, 8.012, 24.476], [8.327, 2.761, 24.48], [4.825, 4.13, 23.008], [6.576, 5.249, 22.717], [8.326, 4.136, 23.01], [8.332, 6.885, 16.244], [6.117, 3.531, 18.614], [6.435, 9.114, 18.95], [1.328, 8.013, 24.477], [4.827, 9.384, 23.004], [4.814, 1.419, 20.517], [8.321, 10.079, 19.094], [1.328, 5.572, 24.534], [2.944, 1.115, 18.82], [6.57, 2.722, 22.53], [1.419, 1.384, 20.715], [3.247, 9.178, 18.985], [0.436, 3.348, 18.53], [6.244, 6.126, 17.978], [0.929, 8.236, 15.079], [3.574, 6.204, 12.738], [6.815, 5.279, 15.846], [3.623, 8.774, 16.121], [8.369, 6.069, 18.255], [2.534, 8.093, 13.133], [4.103, 1.711, 14.776], [3.1, 6.492, 18.48], [3.154, 10.046, 14.534], [7.141, 1.949, 17.126], [2.013, 3.785, 15.821], [9.539, 8.763, 16.367], [3.304, 2.209, 16.932], [9.332, 8.3, 18.714], [0.019, 4.119, 16.573], [7.392, 3.083, 15.127], [8.301, 2.237, 12.819]]}, "run_times": ["melt and quench of 2 cells with the learned potential PET-MAD, 64 runs (164 atoms): 2,525 to 8,018 s each on 4 vCPUs (AMD EPYC, Intel Xeon).", "r²SCAN relaxation in VASP, 128 runs (164 atoms): 1,011 to 12,956 s each on 16 vCPUs (AMD EPYC, Intel Xeon).", "HSE06 single point in VASP, 4 runs (164 atoms): 1,352 to 2,880 s each on 16 vCPUs (AMD EPYC)."]}